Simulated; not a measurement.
{"formula": "CaCo2GeP", "space_group": "I4mm", "property": "magnetocrystalline anisotropy and orbital moments", "method": {"name": "r²SCAN with spin–orbit coupling, in the projected form, by second variation, summed by tetrahedra, without the spins' canting", "program": "dft", "known_error": "On 20 ferromagnetic metals in our tests, given their measured structures and orders, it had the measured easy direction for 16 and the anisotropy constant within a factor of two for 10, but another order can reverse its sign. r²SCAN has no unique form for spins that can tilt. On 60 random magnets with small cells, in the DFT code but with smearing, older PAW data and coarser k-meshes, the spin–orbit part in its multicollinear form, which we trust less, differed from the projected form's by a median of 21%, and had the other sign for 6."}, "notes": ["In the calculated order, spins are opposed in half of the Co–Co pairs at 2.74 Å and in all at 3.88 Å. The real crystal's pattern can be another.", "The anisotropy is for 0 K, and includes the dipolar energy. We haven't tested the orbital moments against measurements.", "The remaining notes are on the crystal's structure and ground state.", "r²SCAN can give a metal moments that are too large, or that the real one lacks, and can choose the wrong order."], "caution": "The crystal's structure or ground state is in some doubt; see the notes after the results.", "values": {"anisotropy_constant_MJ_per_m3": 0.17, "anisotropy_energy_meV_per_magnetic_atom": 0.04, "easy_axis": "[1 −1 0]", "hard_axis": "c", "direction_is_clear_of_the_k_point_error": true, "orbital_moments_μB": {"spins along [1 −1 0]": {"Co": 0.03}, "spins along [110]": {"Co": 0.021}}}, "structure": {"cell": {"a": 3.881, "c": 9.962}, "sites": [["Ca", "2a", 0, 0, 0], ["Co", "4b", 0, 0.5, 0.2387], ["Ge", "2a", 0, 0, 0.3671], ["P", "2a", 0, 0, 0.6337]], "relaxed_in": "r²SCAN", "starting_structure": "a calculated one from the Open Quantum Materials Database"}, "ground_state": {"method": "r²SCAN", "program": "dft", "energy_above_hull_meV_per_atom": 0, "magnetic_order": "antiferromagnetic", "kind_of_order_is_decided_in_this_method": false}, "notes_on_the_results": {"notes": ["Spin–orbit coupling is added to the collinear state by second variation. In r²SCAN the spin moments within atomic spheres are Co ±0.66 μB.", "The easiest direction is [1 −1 0]. Spins along [110] cost 0.0397 meV per magnetic atom more, and along c, the hardest, 0.0730. The barrier between the first two is K = 0.169 MJ/m³, to within about 0.012 from the k-points and how they are summed. The order has less symmetry than the crystal, and this is for the domain whose spins are reversed by the shortest step along [1 −1 1] and kept by that along [111].", "In meV per magnetic atom, the energy along [110] less that along [1 −1 0] is made of +0.0357 from spin–orbit coupling in second variation with smearing, −0.0010 from removing the smearing and +0.0050 from the dipolar fields between the atoms (without a sample's shape). Half the change in each element's spin–orbit energy is Ca +0.0002, Co +0.0429, Ge −0.0073, P −0.0007. That splits what two elements cause together equally between them, and would add up to the first part if second order were exact.", "Orbital moments are means over a site's atoms, projected on orthogonalised (Löwdin) atomic orbitals, in second variation, and positive where parallel to the atom's spin.", "The dipolar part is summed over the spin density of the run without spin–orbit coupling. It leaves out each atom's field on itself, taking an atom to be all the points that lie nearest to it. With touching spheres as the atoms, it would be +0.0044 meV per magnetic atom, in place of +0.0050.", "In its projected form, r²SCAN sees the spin density only along the direction that is being tested, so a tilt of the spins away from that direction has no exchange field. Symmetry lets the spins cant when they lie along some of these directions. The projected form leaves out the energy of that canting, which can exceed the whole anisotropy, and reverse its sign.", "The finest k-mesh has 2,400 points. The directions' energies are summed on it by tetrahedra, which have no smearing but converge more slowly with the k-mesh. The density, the spin and orbital moments and the elements' shares have a Gaussian smearing of 0.1 eV. The PAW data and the cutoff, of 561 eV, are the defaults of the DFT code.", "The remaining notes are on the crystal's structure and ground state.", "The magnetic order is undecided, since the lowest states are too close to rank with confidence.", "In its magnetic order, a distortion strains the crystal by up to 1.2%, which is averaged out in the structure that is given."]}, "run_times": {"this_property": ["r²SCAN single point (10 atoms, 300 k-points, spin-polarised): 49 s on 4 vCPUs (Intel Xeon).", "NumPy and SciPy, dipolar sum over the spin density: 7 s on 4 vCPUs (Intel Xeon).", "r²SCAN single point with force-theorem magnetic anisotropy, continued from the converged state (10 atoms, 300 k-points, 2,400-point k-mesh for the non-self-consistent bands, spin-polarised): 12 min on 4 vCPUs (Intel Xeon).", "Together these used 53 vCPU-minutes."]}}